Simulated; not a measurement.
{"material": "amorphous SiO₂/largely crystalline HfO₂ with an oxide layer of 75% Nb and 25% Ga", "family": "dipole layers between amorphous silica and largely crystalline hafnia", "design": {"dopant": "Ga", "codopant": "Nb", "share": 75}, "added_cations_1e14_per_cm2": {"Ga": 1.81, "Nb": 5.44}, "method": "Learned potentials made this structure. NEP89 quenched the two films, and PET-MAD relaxed them, and then, with every mass set to 25 u, melted the middle of the stack at 5000 K, held it at 3200 K for 4.5 ps, cooled it to 1400 K in 9 ps and then to 100 K, and relaxed it. r²SCAN at 500 eV (PAW, Γ point, dipole correction) then relaxed it for up to 12 steps, towards 0.12 eV/Å. Atoms tagged 0 stayed where the potentials put them, and those tagged 2 moved as one body. The undoped stacks' and crystalline oxides' values were calculated beforehand in the DFT code, with the same PAW files. A threshold shift is the vacuum step of a blank, which is the same stack with a layer of HfO₂, less this stack's.", "check_against_measurements": "This method missed its check: for six elements, differences between mean shifts were 0.32 V off, where 0.25 was allowed and predicting no change gives 0.44. That supports a large change's direction, and not its size. The other quantities are unchecked. No measured shift was compared for Ga. No measured shift was compared for Nb.", "limits": "There is no silicon channel, gate metal or fixed charge, and the layer was put at the interface by hand. The potentials have no explicit long-range electrostatics. PET-MAD's energies favour large dipoles more than r²SCAN's do, so it probably exaggerates differences between layers. The slab's free faces can set its gap. The melt's height is fixed by an assumed volume for each oxide, which the added thickness mostly repeats.", "note": "This is one small glass. Its step scatters from glass to glass by 0.6 to 1.2 V, depending on the layer, so only the mean of many is a prediction. A state's shares are as the DFT code divides it among the atoms, and another division would give other shares.", "zero_of_the_shifts": "The blank only adds HfO₂ to HfO₂, which should shift nothing, yet its vacuum step lies 0.26 ± 0.05 V from that of the stack with no layer, for an unknown cause. So the zero of these shifts is unsure by about that much, and those from the blank were mostly more negative than the measured ones. This layer's mean shift is negative from the blank and positive from the stack with no layer, so the calculation doesn't show which way it moves a threshold.", "threshold_shift_of_all_cells_V": {"mean": -0.053, "standard_error": 0.064, "cells": 125, "mean_from_the_stack_with_no_layer": 0.201}, "r2SCAN": {"vacuum_step_hafnia_less_silica_eV": -1.44, "slab_gap_eV": 3.323, "highest_filled_state_shares": {"O": 0.93, "Si": 0.01, "Hf": 0.02, "Ga": 0.0, "Nb": 0.03}, "lowest_empty_state_shares": {"O": 0.34, "Si": 0.0, "Hf": 0.07, "Ga": 0.0, "Nb": 0.59}, "threshold_shift_V": 0.102, "largest_force_left_eV_per_angstrom": 0.112, "dopants": {"Ga": {"effective_coordination_number": 4.4, "oxygen_bond_angstrom": 1.867, "share_of_its_oxygens_on_Si": 0.11, "share_of_its_oxygens_on_Hf": 0.78}, "Nb": {"effective_coordination_number": 4.92, "oxygen_bond_angstrom": 1.93, "share_of_its_oxygens_on_Si": 0.18, "share_of_its_oxygens_on_Hf": 0.75}}, "Si_O_Si_bridges": 43, "oxygens_on_one_Si": 10, "O_O_bonds": 0}, "structure_from_the_learned_potentials": {"cell_angstrom": [10.5, 10.5, 30.0], "elements": "O Si O O O O Si O O O Si O O O Si O O Si O Si O Si O O O Si O Si Si O Si Si O O O O Si O O O O O Si O O O O O Si Si Si Si O O O O O O O O Si O O Si Si Si O O Si O Si O Hf O O O Hf Hf Hf O O O Hf Hf O O O Hf Hf O O Hf O O O O Hf O O Hf Hf Hf O O O O O O Hf O Hf O O O O O Hf O Hf Hf O Hf O Hf O O O O O O Hf O Hf O O O O O Hf Hf O O O O O Ga Nb O O O O Nb O Ga O O O O Nb O O O O Nb O O Nb Nb O O", "tags": "10101111011001011011101010001011110111000010000100101010010000010110110022222221112212211212111112211222112221112121212121212121221122121211121111111111111111111111111111", "positions_angstrom": [[8.354, 0.18, 16.466], [9.276, 6.598, 8.984], [1.153, 10.404, 10.316], [2.996, 5.014, 5.267], [7.962, 3.522, 10.363], [7.713, 4.742, 15.225], [1.454, 4.047, 15.531], [4.303, 8.833, 12.739], [1.563, 6.036, 6.998], [8.776, 6.056, 10.46], [0.229, 1.01, 11.1], [9.256, 2.443, 7.551], [2.486, 1.594, 8.991], [7.214, 7.234, 16.46], [8.118, 1.306, 7.44], [9.278, 1.209, 10.455], [2.216, 7.085, 13.763], [5.619, 5.34, 8.538], [3.546, 0.516, 11.276], [2.69, 0.297, 9.944], [1.27, 3.957, 13.897], [3.418, 9.474, 7.521], [4.763, 3.195, 11.783], [8.483, 7.932, 8.465], [4.99, 0.914, 13.284], [4.455, 5.193, 5.97], [5.246, 6.572, 5.607], [1.819, 4.564, 6.334], [5.744, 2.147, 12.542], [4.248, 5.209, 7.628], [3.831, 10.413, 12.744], [1.406, 3.755, 10.293], [4.253, 7.458, 15.356], [10.371, 6.134, 13.664], [0.328, 7.123, 8.93], [7.204, 5.199, 12.432], [0.876, 10.407, 13.814], [2.988, 4.076, 10.107], [0.644, 3.569, 8.838], [4.739, 2.2, 7.684], [10.146, 8.079, 6.556], [4.772, 8.794, 6.945], [8.349, 4.748, 11.362], [6.522, 4.073, 8.019], [7.016, 1.912, 6.406], [3.622, 9.763, 9.124], [6.17, 6.789, 8.066], [6.789, 1.498, 11.474], [5.922, 2.996, 6.928], [5.887, 7.631, 6.692], [7.821, 1.89, 10.29], [8.675, 8.676, 7.04], [1.031, 4.963, 11.364], [8.685, 10.321, 7.089], [1.063, 2.404, 11.127], [0.257, 4.085, 6.231], [2.465, 3.141, 6.855], [9.491, 8.503, 15.832], [2.119, 8.528, 7.374], [7.323, 1.287, 8.855], [10.026, 3.853, 7.684], [3.101, 0.407, 6.788], [5.366, 3.873, 5.668], [6.796, 4.595, 13.902], [0.922, 7.451, 7.437], [0.342, 4.799, 12.84], [6.481, 3.014, 13.699], [9.201, 5.213, 8.085], [4.225, 4.532, 11.056], [5.358, 5.202, 10.098], [3.167, 1.871, 7.536], [7.318, 8.254, 6.202], [9.67, 2.49, 23.204], [8.315, 9.494, 24.664], [3.064, 5.99, 24.674], [8.315, 5.989, 24.666], [9.683, 5.988, 23.197], [7.014, 4.237, 24.303], [9.683, 9.491, 23.195], [9.778, 6.336, 20.925], [6.723, 9.528, 20.819], [1.404, 4.648, 20.662], [1.768, 7.739, 24.304], [7.02, 7.74, 24.295], [7.053, 2.905, 20.598], [8.256, 0.754, 22.714], [5.865, 2.492, 24.732], [2.97, 6.734, 17.168], [5.174, 9.464, 19.324], [3.007, 4.232, 22.723], [7.154, 5.965, 20.825], [1.76, 0.742, 24.311], [0.118, 1.859, 18.4], [1.789, 8.202, 16.347], [1.224, 1.076, 20.508], [4.38, 5.766, 20.878], [8.811, 4.641, 16.926], [0.613, 2.49, 24.733], [5.536, 4.237, 22.919], [9.984, 1.43, 16.58], [3.366, 4.076, 20.5], [4.431, 5.99, 23.201], [0.287, 4.237, 22.921], [5.875, 5.995, 24.724], [2.115, 6.323, 18.879], [0.521, 10.186, 17.591], [3.019, 7.742, 22.72], [5.534, 0.744, 22.919], [4.418, 2.491, 23.21], [8.508, 0.659, 19.142], [10.448, 10.318, 19.608], [6.124, 7.662, 19.28], [5.876, 9.488, 24.725], [9.647, 2.676, 21.065], [5.546, 7.741, 22.907], [8.831, 8.346, 18.756], [7.013, 0.743, 24.302], [4.02, 2.319, 21.132], [4.43, 9.492, 23.203], [7.453, 0.96, 20.764], [3.056, 2.493, 24.692], [5.72, 5.659, 19.256], [8.257, 4.231, 22.715], [8.319, 4.366, 20.45], [0.623, 5.993, 24.728], [9.357, 9.491, 21.111], [3.064, 9.493, 24.675], [1.152, 8.707, 19.839], [0.287, 0.744, 22.92], [3.006, 0.754, 22.724], [3.719, 2.337, 17.63], [8.268, 2.566, 17.08], [1.762, 4.237, 24.31], [8.307, 2.492, 24.683], [4.072, 9.682, 21.006], [0.297, 7.74, 22.911], [6.418, 9.741, 17.505], [8.27, 7.742, 22.71], [1.2, 6.886, 20.533], [7.898, 7.888, 20.586], [2.694, 3.254, 16.201], [0.623, 9.487, 24.726], [3.348, 0.509, 18.807], [4.824, 5.931, 17.386], [4.642, 3.876, 18.877], [3.037, 0.729, 20.777], [8.146, 8.706, 17.051], [1.792, 5.628, 15.865], [7.455, 4.934, 18.484], [2.339, 3.016, 19.009], [5.942, 0.937, 19.284], [0.386, 7.282, 15.102], [9.911, 6.189, 16.427], [5.726, 6.46, 15.882], [3.718, 8.525, 18.055], [3.913, 5.72, 12.108], [0.51, 0.866, 15.048], [2.477, 0.018, 13.588], [2.395, 9.82, 17.383], [5.549, 1.992, 16.826], [5.5, 5.565, 14.284], [9.447, 4.097, 12.389], [3.095, 0.571, 16.35], [3.92, 7.091, 13.463], [0.012, 0.495, 12.589], [0.493, 8.861, 13.987], [0.55, 3.072, 19.756], [6.986, 1.169, 17.612], [9.812, 4.264, 18.936], [0.023, 3.498, 16.169]]}, "structure_after_r2SCAN": {"cell_angstrom": [10.5, 10.5, 30.0], "elements": "O Si O O O O Si O O O Si O O O Si O O Si O Si O Si O O O Si O Si Si O Si Si O O O O Si O O O O O Si O O O O O Si Si Si Si O O O O O O O O Si O O Si Si Si O O Si O Si O Hf O O O Hf Hf Hf O O O Hf Hf O O O Hf Hf O O Hf O O O O Hf O O Hf Hf Hf O O O O O O Hf O Hf O O O O O Hf O Hf Hf O Hf O Hf O O O O O O Hf O Hf O O O O O Hf Hf O O O O O Ga Nb O O O O Nb O Ga O O O O Nb O O O O Nb O O Nb Nb O O", "tags": "10101111011001011011101010001011110111000010000100101010010000010110110022222221112212211212111112211222112221112121212121212121221122121211121111111111111111111111111111", "positions_angstrom": [[8.292, 0.277, 16.381], [9.276, 6.598, 8.984], [1.137, 10.42, 10.308], [2.996, 5.014, 5.267], [7.927, 3.53, 10.359], [7.62, 4.827, 15.202], [1.418, 4.148, 15.478], [4.316, 8.851, 12.683], [1.563, 6.036, 6.998], [8.757, 6.061, 10.452], [0.224, 1.046, 11.078], [9.256, 2.443, 7.551], [2.486, 1.594, 8.991], [7.125, 7.405, 16.32], [8.118, 1.306, 7.44], [9.273, 1.249, 10.436], [2.167, 7.164, 13.704], [5.619, 5.34, 8.538], [3.524, 0.539, 11.27], [2.68, 0.297, 9.937], [1.273, 4.037, 13.845], [3.418, 9.474, 7.521], [4.746, 3.207, 11.775], [8.483, 7.932, 8.465], [4.949, 0.932, 13.286], [4.455, 5.193, 5.97], [5.246, 6.572, 5.607], [1.819, 4.564, 6.334], [5.717, 2.155, 12.538], [4.248, 5.209, 7.628], [3.809, 10.415, 12.728], [1.404, 3.773, 10.282], [4.202, 7.525, 15.282], [10.334, 6.185, 13.597], [0.328, 7.123, 8.93], [7.176, 5.209, 12.414], [0.831, 10.403, 13.765], [2.983, 4.081, 10.087], [0.644, 3.569, 8.838], [4.739, 2.2, 7.684], [10.146, 8.079, 6.556], [4.772, 8.794, 6.945], [8.325, 4.755, 11.351], [6.522, 4.073, 8.019], [7.016, 1.912, 6.406], [3.622, 9.763, 9.124], [6.17, 6.789, 8.066], [6.77, 1.501, 11.479], [5.922, 2.996, 6.928], [5.887, 7.631, 6.692], [7.803, 1.9, 10.293], [8.675, 8.676, 7.04], [0.996, 5.001, 11.309], [8.685, 10.321, 7.089], [1.072, 2.428, 11.122], [0.257, 4.085, 6.231], [2.465, 3.141, 6.855], [9.518, 8.61, 15.855], [2.119, 8.528, 7.374], [7.323, 1.287, 8.855], [10.026, 3.853, 7.684], [3.101, 0.407, 6.788], [5.366, 3.873, 5.668], [6.726, 4.624, 13.875], [0.922, 7.451, 7.437], [0.32, 4.85, 12.791], [6.453, 3.033, 13.692], [9.201, 5.213, 8.085], [4.21, 4.543, 11.044], [5.356, 5.203, 10.096], [3.167, 1.871, 7.536], [7.318, 8.254, 6.202], [9.539, 2.636, 23.133], [8.184, 9.64, 24.594], [2.934, 6.136, 24.604], [8.184, 6.136, 24.595], [9.552, 6.135, 23.127], [6.883, 4.383, 24.233], [9.552, 9.637, 23.125], [9.673, 6.463, 20.864], [6.607, 9.656, 20.747], [1.288, 4.77, 20.596], [1.637, 7.886, 24.234], [6.889, 7.886, 24.225], [6.977, 3.037, 20.522], [8.126, 0.9, 22.643], [5.734, 2.638, 24.662], [2.918, 6.875, 17.108], [5.091, 9.597, 19.249], [2.876, 4.378, 22.652], [7.059, 6.089, 20.755], [1.63, 0.888, 24.241], [-0.004, 1.98, 18.327], [1.739, 8.323, 16.242], [1.124, 1.183, 20.424], [4.272, 5.911, 20.82], [8.749, 4.711, 16.879], [0.482, 2.636, 24.663], [5.405, 4.384, 22.849], [9.934, 1.515, 16.491], [3.252, 4.226, 20.434], [4.3, 6.136, 23.131], [0.156, 4.384, 22.85], [5.744, 6.141, 24.653], [2.07, 6.462, 18.826], [0.488, 10.32, 17.545], [2.888, 7.888, 22.649], [5.404, 0.89, 22.849], [4.288, 2.638, 23.14], [8.404, 0.796, 19.057], [10.345, 10.418, 19.541], [6.047, 7.792, 19.203], [5.745, 9.635, 24.655], [9.562, 2.814, 20.993], [5.415, 7.888, 22.837], [8.743, 8.496, 18.697], [6.883, 0.889, 24.232], [3.894, 2.461, 21.058], [4.299, 9.638, 23.133], [7.356, 1.079, 20.688], [2.926, 2.639, 24.622], [5.637, 5.788, 19.209], [8.127, 4.377, 22.645], [8.238, 4.5, 20.373], [0.493, 6.14, 24.658], [9.21, 9.671, 21.042], [2.933, 9.639, 24.605], [1.017, 8.81, 19.824], [0.156, 0.89, 22.85], [2.875, 0.9, 22.654], [3.682, 2.475, 17.592], [8.214, 2.649, 16.97], [1.631, 4.383, 24.24], [8.176, 2.638, 24.612], [3.962, 9.82, 20.926], [0.166, 7.887, 22.84], [6.332, 9.881, 17.429], [8.139, 7.888, 22.64], [1.114, 6.993, 20.482], [7.79, 8.02, 20.511], [2.668, 3.387, 16.154], [0.492, 9.634, 24.656], [3.257, 0.655, 18.719], [4.764, 6.067, 17.338], [4.551, 4.017, 18.829], [2.935, 0.861, 20.698], [8.089, 8.822, 16.962], [1.718, 5.736, 15.828], [7.372, 5.051, 18.418], [2.244, 3.151, 18.936], [5.844, 1.077, 19.215], [0.34, 7.346, 15.04], [9.81, 6.258, 16.325], [5.672, 6.516, 15.812], [3.633, 8.672, 17.975], [3.854, 5.734, 12.069], [0.504, 0.829, 15.034], [2.438, -0.051, 13.555], [2.347, 9.975, 17.25], [5.509, 2.163, 16.778], [5.42, 5.588, 14.233], [9.432, 4.111, 12.372], [3.079, 0.723, 16.245], [3.872, 7.124, 13.404], [-0.016, 0.561, 12.571], [0.352, 8.876, 13.869], [0.455, 3.182, 19.669], [6.919, 1.27, 17.539], [9.738, 4.397, 18.846], [-0.013, 3.573, 16.089]]}, "run_times": ["melt and quench of 2 cells with the learned potential PET-MAD, 64 runs (170 atoms): 2,083 to 6,668 s each on 4 vCPUs (AMD EPYC, Intel Xeon).", "r²SCAN relaxation, 128 runs (170 atoms): 102 to 1,479 s each on 16 vCPUs (AMD EPYC, Intel Xeon).", "HSE06 single point, 4 runs (170 atoms): 487 to 857 s each on 16 vCPUs (AMD EPYC, Intel Xeon)."]}